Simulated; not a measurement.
{"formula": "Lu2Sc3S6", "space_group": "C2/m", "property": "optical response and colour of a metal", "method": {"name": "r²SCAN", "program": "dft", "known_error": "In our tests on 21 metals, its reflectance near 633 nm missed the measured one by 4 percentage points in the median, but by 19 to 28 in copper, TiN and AuAl₂, and in an earlier test by 38 in VN."}, "notes": ["The spectrum is that of independent particles, without local fields or spin–orbit coupling. The free electrons' damping isn't calculated, but taken as 0.1 eV. The transitions between bands are smeared by 0.1 eV, and their lifetimes, which would smooth peaks and dips, are left out.", "A reflectance is a flat surface's at normal incidence, and the colour is that of its mirror reflection in daylight. They and ε are means over polarisations. The film is free-standing and has that mean ε, and the sunlight is AM1.5G. The sphere is far smaller than the wavelength, and a value for a range is a mean over photon energy. The dip is the lowest clear local minimum from 390 to 750 nm, and its place is only rough.", "The lowest plasmon is taken as the first energy at which ε₁ rises through zero with an ε₂ under 2, or under 5 if that zero is sharp. The strongest peak of energy loss can lie far higher. Over 8 eV ε₁ often grazes zero, so the plasmon can be many eV wide, and another zero could have counted. Its energy hasn't been tested against measurement."], "values": {"unscreened_plasma_energy_of_free_electrons_eV": 4.32, "least_unscreened_plasma_energy_over_polarisations_eV": 3.95, "polarisation_of_plasmon_and_onset": "in the direction in which the crystal conducts best", "lowest_plasmon_eV": 19.37, "interband_onset_eV": null, "reflectance_percent": {"450 nm": 11, "550 nm": 8, "633 nm": 24, "650 nm": 29}, "permittivity_at_633_nm": {"ε1": -0.26, "ε2": 2.1}, "dip_in_reflectance": {"wavelength_nm": 520, "reflectance_percent": 7}, "interband_ε2": {"0.5 eV": 4.4, "0.75 eV": 19, "1 eV": 9.2, "1.25 eV": 4.5, "1.5 eV": 2.4, "2 eV": 1.8, "3 eV": 1.1, "5 eV": 6.5}, "plasmonic_quality_−ε1/ε2_at_633_nm": 0.13, "colour_CIELAB": {"L*": 40, "a*": 25, "b*": 1, "C*": 26}, "sunlight_absorbed_by_an_opaque_piece_percent": 53, "daylight_through_a_10_nm_film_percent": 84, "width_of_hyperbolic_range_eV": 0.0, "absorption_of_a_small_sphere_in_water_um2_per_um3": {"400 to 700 nm": 15, "700 to 1350 nm": 27}, "mean_interband_ε2_from_800_to_2500_nm": 8.9}, "structure": {"cell": {"a": 6.433, "b": 11.117, "c": 6.487, "beta": 109.3}, "sites": [["Lu", "4g", 0, 0.1661, 0], ["Sc", "2c", 0, 0, 0.5], ["Sc", "4h", 0, 0.3372, 0.5], ["S", "4i", 0.2531, 0, 0.2534], ["S", "8j", 0.2472, 0.1668, 0.7421]], "relaxed_in": "r²SCAN", "starting_structure": "a guess, made by putting other elements into another crystal's structure, and relaxing or resizing it with learned potentials"}, "ground_state": {"method": "r²SCAN", "program": "dft", "energy_above_hull_meV_per_atom": 0, "magnetic_order": "none"}, "notes_on_the_results": {"notes": ["The free electrons' plasma energy is 4.32 eV (4.7 at 51° from c, 4.3 along b and 4.0 at 32° from a). The plasmon is given for light polarised in the direction in which the crystal conducts best. That polarisation's ε₁ first rises through zero at 2.05 eV, but with an ε₂ of 2.1 that is too damped to count as a plasmon. With such a loss a zero counts only if its width is under a fifth of its energy, and this one's width is 0.76 eV. The lowest zero that is sharp, or has little loss, is the plasmon at 19.37 eV.", "Up to 8 eV, the mean ε₂ of the transitions between bands has local peaks of 19 at 0.7 eV and 8.1 at 5.6 eV. For light polarised in the direction in which the crystal conducts best, the ε₂ of the transitions between bands is already over 1 at 0.3 eV, the lowest energy that is looked at, so no onset is given. A clear window, in which it stays under 1 just above the plasmon, is looked for only where the plasmon lies under 5 eV.", "At 633 nm, by axis, ε is −0.60 + 1.9i at 39° from a, −0.48 + 1.8i along b and 0.29 + 2.4i at 20° from c. Depending on the polarisation, the reflectance runs from 21 to 26%, a contrast of 5 points.", "Between 0.5 and 5 eV, a small sphere of it in water absorbs with its most prominent peak at 1.66 eV, where its cross-section for each volume is 72 μm² per μm³ and ε is −3.4 + 2.1i for the polarisation that absorbs most. The sphere's plasmon needs ε₁ near −3.5 and a small ε₂.", "From 1.91 eV to 2.05 eV, ε₁ is negative for one polarisation and positive for another. But to count as hyperbolic it has to be larger in size than ε₂ in both, and no such range is 0.05 eV wide. Within that stretch it comes nearest at 1.99 eV, where ε is −0.40 + 1.9i at 40° from a and 0.44 + 2.4i at 21° from c."]}, "run_times": {"this_property": ["r²SCAN single point with independent-particle optics (11 atoms, 256 k-points, 128-point k-mesh for the optics, 150 bands, k·p interpolation between the k-points): 55 s on 16 vCPUs (Intel Xeon)."]}}